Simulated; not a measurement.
{"formula": "SnGe2O6", "space_group": "C2/c", "property": "electronic permittivity and Born charges", "method": {"name": "HSE06 perturbation theory, with the ions held, on the structure from r²SCAN", "program": "dft", "known_error": "In our tests of HSE06 on 19 crystals without moments, the electronic permittivity was typically 2% from the measured one, and at worst 35% too low."}, "notes": ["Those differ slightly, which adds to the error of any difference between the runs, and can by itself fail a check.", "The indices and the reflectance, at normal incidence, hold well below the gap and above the vibrations, and the polarisability is by Clausius and Mossotti's relation. A single permittivity is a mean over directions, and the single index and the reflectance follow from the mean electronic permittivity. The principal indices are listed lowest first, and the birefringence is their spread.", "Tensors have x along a and y in the plane of a and b, and a Born tensor is that of the atom at its site's listed position, with a row for each direction of the field. An element's sites are numbered in the structure's order.", "The structure's stability wasn't tested in HSE06.", "The values leave out spin–orbit coupling.", "The remaining notes are on the crystal's structure and ground state.", "The gap in r²SCAN is typically 20 to 30% too narrow, by our tests."], "caution": "Some of these results are doubtful; see the notes after them.", "structure": {"cell": {"a": 9.994, "b": 9.06, "c": 5.605, "beta": 109.53}, "sites": [["Sn", "4e", 0, 0.1014, 0.25], ["Ge", "8f", 0.1979, 0.4127, 0.2429], ["O", "8f", 0.1125, 0.07, 0.6367], ["O", "8f", 0.1306, 0.4908, 0.4617], ["O", "8f", 0.1507, 0.2291, 0.2036]], "relaxed_in": "r²SCAN", "starting_structure": "a calculated one from the Materials Project"}, "values": {"electronic_permittivity": 3.15, "refractive_index": 1.77, "principal_refractive_indices": [1.771, 1.772, 1.779], "birefringence": 0.008, "reflectance_below_the_gap": 0.078, "electronic_polarisability_Å3_per_formula_unit": 11.9, "electronic_permittivity_tensor": [[3.16, 0, 0.01], [0, 3.14, 0], [0.01, 0, 3.14]], "born_charges_e": [{"site": "Sn", "mean": 4.22, "tensor": [[4.33, 0, 0.03], [0, 4.2, 0], [-0.03, 0, 4.11]]}, {"site": "Ge", "mean": 3.55, "tensor": [[3.37, 0.75, -0.03], [0.13, 3.58, 0.05], [-0.04, -0.04, 3.7]]}, {"site": "O1", "mean": -2.03, "tensor": [[-2.37, -0.53, -0.35], [-0.42, -1.57, 0.36], [-0.25, 0.31, -2.13]]}, {"site": "O2", "mean": -1.8, "tensor": [[-1.45, 0.24, 0.35], [0.24, -1.56, -0.74], [0.32, -0.82, -2.39]]}, {"site": "O3", "mean": -1.83, "tensor": [[-1.71, -0.8, 0.01], [-0.73, -2.55, -0.01], [-0.01, -0.14, -1.23]]}]}, "ground_state": {"method": "r²SCAN", "program": "dft", "energy_above_hull_meV_per_atom": 78, "magnetic_order": "none"}, "notes_on_the_results": {"notes": ["The field's k-mesh was a little too coarse. So HSE06's response is corrected by two thirds of the change that r²SCAN shows from that mesh to a converged one, since HSE06's electronic permittivity changed by about that share in our tests. Uncorrected, the mean electronic permittivity is 3.12."]}, "run_times": {"this_property": ["HSE06 single point (18 atoms, 12 k-points): 11 s on 16 vCPUs (AMD EPYC).", "HSE06 DFPT permittivity and Born charges with their ground state (18 atoms, 12 k-points): 6.3 min on 16 vCPUs (AMD EPYC).", "r²SCAN DFPT permittivity and Born charges with their ground state (18 atoms, 12 k-points): 45 s on 16 vCPUs (AMD EPYC).", "r²SCAN DFPT permittivity and Born charges with their ground state (18 atoms, 36 k-points, further k-points of its own for the field's response): 2.3 min on 4 vCPUs (AMD EPYC 7R43).", "Together these used 2.1 vCPU-hours."]}}